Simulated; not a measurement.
{"formula": "SrFe2As2", "space_group": "I4/mmm", "property": "relaxed structure and ground state", "method": {"name": "optB88-vdW", "program": "VASP 6.6.1", "in_general": "The crystal is relaxed with density functional theory in VASP, a plane-wave PAW code, using optB88-vdW, a nonlocal van der Waals functional, with spin. DFT starts from a learned potential's guess (PET-MAD or PET-OMat) where that lies near the starting structure, and from the starting structure too where the guess goes far. A few collinear magnetic orders are tried wherever a moment survives, and the relaxation keeps the starting symmetry unless such an order lowers it. All this is at 0 K, for perfectly ordered crystals, without zero-point energy, spin–orbit coupling or a Hubbard U. VASP gives the energies, forces and stresses, and our own optimiser moves the atoms and the cell, with the stress corrected for the finite cutoff.", "caveats": ["This functional's exchange is a GGA's, which makes a magnetic insulator's gap far too narrow, or closes it. In our test rev-vdW-DF2 gave NiCl₂ 1.0 eV, where HSE06 gave 4.2."]}, "notes": ["This functional's exchange is a GGA's, which makes a magnetic insulator's gap far too narrow, or closes it. In our test rev-vdW-DF2 gave NiCl₂ 1.0 eV, where HSE06 gave 4.2."], "structure": {"cell": {"a": 3.928, "c": 12.151}, "sites": [["Sr", "2a", 0, 0, 0], ["Fe", "4d", 0, 0.5, 0.25], ["As", "4e", 0, 0, 0.3582]], "relaxed_in": "optB88-vdW", "starting_structure": "a measured one from the Crystallography Open Database", "before_relaxation": {"space_group": "I4/mmm", "cell": {"a": 3.924, "c": 12.364}, "sites": [["Sr", "2a", 0, 0, 0], ["Fe", "4d", 0, 0.5, 0.25], ["As", "4e", 0, 0, 0.36]]}}, "values": {"volume_Å3_per_atom": 18.75, "density_g_per_cm3": 6.18, "formation_energy_eV_per_atom": -0.604, "band_gap_eV": 0.0, "magnetic_order": "antiferromagnetic", "net_spin_moment_μB_per_formula_unit": 0.0, "largest_atomic_spin_moment_μB": 1.77}, "measured": ["Measured at 297 K: a = 3.924 Å and c = 12.364 Å (Journal of Physics: Condensed Matter 20, 452201_1, 2008; COD 9016374). The relaxed volume is 1.5% smaller. In the measured cell, the relaxed fractional coordinates put every atom within 0.03 Å of its measured place."], "notes_on_the_results": {"notes": ["Relaxed SrFe₂As₂: space group I4/mmm, 5 atoms in the primitive cell, 18.75 Å³ per atom, 6.18 g/cm³", "Neighbours: Sr has 8 As at 3.27 Å [SrAs₈ cube]. Fe has 4 As at 2.36 Å and 4 Fe at 2.78 Å [FeAs₄ tetrahedron]. As has 4 Fe at 2.36 Å and 4 Sr at 3.27 Å. The shortest Sr–Fe distance is 3.62 Å and Sr–Sr 3.93 Å.", "Formation energy: −0.604 eV per atom, from fcc Sr (space group Fm-3m), ferromagnetic bcc Fe (space group Im-3m) and grey As (space group R-3m).", "Magnetism: antiferromagnetic, with no net moment. Spins are opposed in half of the Fe–Fe pairs at 2.78 Å and in all at 3.93 Å. The moments within atomic spheres, whose radii are about 0.4 of each atom's shortest bond and so grow with it, are Fe ±1.77 μB.", "This is the lowest state found from 23 collinear starts. On one structure close to the final one, rougher runs with fewer k-points give the states these energies in meV per Fe, by the share of Fe–Fe pairs that are opposed: this order (half at 2.78 Å and all at 6.08 Å), −101; half at 2.78 Å and none at 6.08 Å, −90; all at 2.78 Å and all at 6.08 Å, −33; all at 2.78 Å and none at 6.08 Å (1.4 μB on Fe), −24; parallel (0.2 μB on Fe), 0. With each relaxed and with the full k-points, this state lies 50 meV per Fe below the state without moments. The list leaves out further states, from −2.2 up.", "This order strains the crystal by up to 1.0%, which is averaged out in the structure above.", "Band gap (optB88-vdW): none, as the valence and conduction bands overlap, by at least 0.21 eV. The density of states at the Fermi level, averaged over about 0.1 eV, is 0.17 per eV per atom."]}, "run_times": {"this_calculation": ["VASP, optB88-vdW single point, 30 runs: from 23 s (5 atoms, 288 k-points, light settings) to 8.1 min (10 atoms, 256 k-points, spin-polarised) on 16 vCPUs, summing to 70 min.", "VASP, optB88-vdW single point, 3 runs (20 atoms, spin-polarised): from 6.9 min (108 k-points, light settings) to 12 min (128 k-points) on 32 vCPUs (AMD EPYC), summing to 26 min.", "The learned potential PET-OMat, finite-difference Hessian to precondition DFT's relaxation, 9 runs: from 8 s to 11 s (both of those: 10 atoms) on 4 vCPUs (AMD EPYC), summing to 90 s.", "VASP, optB88-vdW relaxation, 10 runs: from 1.9 min (5 atoms, 243 k-points, 4 steps) to 60 min (10 atoms, 96 k-points, spin-polarised, 7 steps) on 16 vCPUs, summing to 2.6 h.", "VASP, optB88-vdW relaxation (20 atoms, 64 k-points, spin-polarised, 8 steps): 49 min on 32 vCPUs (AMD EPYC).", "VASP, optB88-vdW single point with band energies (10 atoms, 256 k-points, bands at 516 k-points, spin-polarised): 49 min on 16 vCPUs (AMD EPYC).", "Together these used 114 vCPU-hours."]}}